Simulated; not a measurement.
{"formula": "Fe2Al3Si", "space_group": "Fd-3m", "property": "vacancy", "of": {"defect": "Si vacancy", "charge": 0}, "method": {"name": "r²SCAN supercell, relaxed in a fixed cell", "program": "dft", "known_error": "In 25 pure metals the vacancy's energy was 0.3 eV from the measured one on average and up to 1.1 eV off; no alloy or metallic compound was checked, and of magnetic compounds only two oxides, whose O vacancies were 0.3 and 0.9 eV too high."}, "notes": ["It is in an antiferromagnetic supercell of 96 atoms that repeats every 10.7 Å.", "In the compound the chemical potential of Si is at most its element's, and wherever it is lower, the vacancy costs less by as much.", "The remaining notes are on the crystal's structure and ground state.", "r²SCAN puts the magnetic metals Cr, Fe and Co too low in energy beside many of their compounds, so one that has been made can seem unstable, most of all where that element is among its competing phases.", "r²SCAN can give a metal moments that are too large, or that the real one lacks, and can choose the wrong order."], "values": {"formation_energy_with_its_atom_put_in_its_element_eV": 1.57, "the_same_with_no_atom_moved_eV": 1.97, "element_as": "Si (space group Fd-3m)", "change_of_net_moment_muB": 0.0}, "structure": {"origin_choice": 2, "cell": {"a": 10.727}, "sites": [["Fe", "32e", 0.2148, 0.2148, 0.2148], ["Al", "48f", 0.4232, 0.125, 0.125], ["Si", "16c", 0, 0, 0]], "relaxed_in": "r²SCAN", "starting_structure": "a calculated one from the Materials Project"}, "ground_state": {"method": "r²SCAN", "program": "dft", "energy_above_hull_meV_per_atom": 8, "magnetic_order": "antiferromagnetic"}, "notes_on_the_results": {"notes": ["Relaxing moves the nearest atoms: 6 Fe by 0.17 Å inwards; 6 Al by 0.07 Å outwards.", "A learned potential (PET-OMat) gave DFT its first guess, and found no other low minimum by pushing the atoms around this vacancy. The potential also relaxed nearby atoms of other elements into the empty site. Only its lowest result was a further starting structure for DFT, with one Fe moved in from 4.9 Å away, though the nearest Fe lies at 2.4 Å. That gave no clearly lower form. Also relaxed: the same site from a starting structure with another element's atom in the empty site, 0.29 eV higher (its largest move is Fe's 4.92 Å and its shortest new contact is Fe–Fe at 2.33 Å). That comparison is only on the relaxation's coarser k-points."]}, "run_times": {"this_property": ["The learned potential PET-OMat, relaxations of a supercell with a vacancy (95 atoms, 1 defect position): 37 s on 16 vCPUs (AMD EPYC).", "r²SCAN relaxation in a fixed cell, 4 runs (3×3×3 k-mesh, spin-polarised): from 2.3 min (96 atoms, 4 steps) to 13 min (95 atoms, 6 steps) on 16 vCPUs, summing to 24 min.", "r²SCAN single point, 4 runs (spin-polarised): from 32 s (24 atoms, 8×8×8 k-mesh) to 7.9 min (95 atoms, 3×3×3 k-mesh) on 16 vCPUs, summing to 17 min.", "r²SCAN single point (24 atoms, 108 k-points, spin-polarised): 21 s on 4 vCPUs (AMD EPYC).", "Together these used 11 vCPU-hours.", "Its runs, timed or not, include those on the perfect crystal, but not any shared ones behind its element's energy.", "Besides those, the learned potential PET-OMat, relaxations with an atom of another element moved into the empty site: 13 min on 16 vCPUs (Intel Xeon), for 64 vacancies at once."]}}